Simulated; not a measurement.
{"formula": "Cs3F5", "space_group": "Fdd2", "property": "relaxed structure and formation energy", "method": {"name": "r²SCAN", "program": "dft", "known_error": "On oxides and halides in our tests, it missed measured formation enthalpies by 0.07 eV per atom and volumes by 1% on average. Its competing phases and elements may have used any of our builds. Put on one zero, their energies agreed within 0.13 meV per atom in nine of ten, but about one magnetic run in fifty ended in another state."}, "notes": ["DFT took every step of the relaxation. No distortion of lower symmetry was looked for, except any that an order of spins or orbitals brings, so the crystal may be unstable against one.", "The hull is built from a list of measured and predicted phases of these elements, in the same method. Most of those were relaxed by a learned potential and then loosely by DFT, which in a few left the potential's cell as it was.", "A label such as Cs1 counts that element's sites, in the structure's order.", "The formation energy is relative to bcc Cs and F₂ molecules.", "Its gap is called direct or indirect in the zone of the magnetic cell, which is twice as large as the crystal's primitive cell and folds its bands.", "Where the moments lie on non-metals, the gap in r²SCAN can be far narrower than a hybrid functional's.", "r²SCAN can choose the wrong magnetic order, or give one to a crystal that really has none."], "caution": "Some of these results are doubtful; see the notes after them.", "values": {"formation_energy_eV_per_atom": -2.203, "energy_above_hull_meV_per_atom": 48, "cohesive_energy_eV_per_atom": 3.01, "band_gap_eV": 1.09, "gap_is_direct": true, "least_direct_gap_eV": 1.09, "density_g_per_cm3": 4.48, "volume_Å3_per_atom": 22.87, "magnetic_order": "antiferromagnetic", "kind_of_order_is_decided_in_this_method": false, "net_moment_μB_per_formula_unit": 0.0, "dimensions_of_bonding": 3, "is_polar": true, "nearest_neighbours_Å": {"F–F": 2.0, "Cs–F": 2.95}, "neighbours": {"Cs1": "8 F at 2.96 to 3.11 Å [2 more F at 3.60 Å]", "Cs2": "10 F (9 at 2.95 to 3.29 and 1 at 3.81 Å)", "F1": "2 F at 2.75 Å and 6 Cs (2 at 2.96, 2 at 3.05 and 2 at 3.23 Å)", "F2": "1 F at 2.00 Å and 6 Cs (5 at 2.95 to 3.25 and 1 at 3.81 Å)", "F3": "1 F at 2.00 Å and 5 Cs at 3.08 to 3.29 Å"}, "shortest_distances_of_other_pairs_Å": {"Cs–Cs": 3.87}, "lowest_mixture_of_other_formulas": [{"formula": "CsF2", "space_group": "I4/mmm", "share_of_atoms": 0.75, "formation_energy_eV_per_atom": -2.049, "structure_is_from": "Alexandria"}, {"formula": "CsF", "space_group": "Fm-3m", "share_of_atoms": 0.25, "formation_energy_eV_per_atom": -2.856, "structure_is_from": "the Materials Project"}], "energy_above_that_mixture_meV_per_atom": 48}, "structure": {"cell": {"a": 5.464, "b": 17.643, "c": 15.182}, "sites": [["Cs", "8a", 0, 0, 0], ["Cs", "16b", 0.03, 0.1639, 0.5203], ["F", "8a", 0, 0, 0.4254], ["F", "16b", 0.0575, 0.1383, 0.1151], ["F", "16b", 0.0427, 0.1888, 0.9108]], "relaxed_in": "r²SCAN", "before_relaxation": {"source": "a calculated one from the Alexandria database", "space_group": "Fdd2", "cell": {"a": 5.544, "b": 17.918, "c": 15.488}, "sites": [["Cs", "8a", 0, 0, 0], ["Cs", "16b", 0.0141, 0.1669, 0.5111], ["F", "8a", 0, 0, 0.4121], ["F", "16b", 0.0446, 0.1452, 0.1145], ["F", "16b", 0.0495, 0.1878, 0.899]]}}, "notes_on_the_results": {"notes": ["The lowest orders that were compared lie within 1 meV per magnetic atom of each other, so in this method the crystal would order only below about 10 K, if at all, unless other pairs of spins couple more strongly.", "Started from a learned potential's guess instead, DFT relaxes the crystal into another form, which isn't clearly lower.", "Another structure of this formula, one from Alexandria in space group Fdd2 too but with its atoms arranged differently, lies 39 meV per atom above the crystal.", "The magnetic order is undecided, since the lowest states are too close to rank with confidence.", "The gap depends on the order: in r²SCAN and on the same k-points, another state, with a net moment of 2.0 μB per formula unit, has a gap that is 0.17 eV narrower."]}, "run_times": {"relaxation_and_ground_state": ["The learned potential PET-MAD, first guess at the structure, which DFT may not use (16 atoms): 14 s on 4 vCPUs (Intel Xeon).", "r²SCAN single point, 11 runs (16 atoms): from 13 s (45 k-points, light settings) to 39 s (96 k-points) on 4 vCPUs (Intel Xeon), summing to 4.9 min.", "r²SCAN single point, 7 runs (spin-polarised): from 11 s (32 atoms, 24 k-points, light settings) to 58 s (16 atoms, 160 k-points) on 16 vCPUs, summing to 3.7 min.", "r²SCAN relaxation, 3 runs (16 atoms): from 8 s (45 k-points, 5 steps) to 18 s (48 k-points, spin-polarised, 7 steps) on 16 vCPUs (Intel Xeon), summing to 36 s.", "r²SCAN single point, 10 runs (16 atoms, 45 k-points, spin-polarised, light settings): 47 s to 1.7 min each on 4 vCPUs (Intel Xeon), summing to 12 min.", "r²SCAN single point, 29 runs (16 atoms, 45 k-points, spin-polarised, light settings): 16 to 35 s each on 16 vCPUs (Intel Xeon), summing to 12 min.", "r²SCAN single point with band energies, 2 runs (32 atoms, 80 k-points, spin-polarised): 46 s (bands at 18 k-points) and 90 s (bands at 61 k-points) on 16 vCPUs (Intel Xeon).", "Together these used 6.1 vCPU-hours."]}}